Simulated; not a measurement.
{"formula": "Y2MnZnC", "space_group": "P4/mmm", "property": "magnetic ordering temperature, exchange couplings and magnons", "method": {"name": "r²SCAN linear response, with a classical Monte Carlo", "program": "The DFT code and UppASD 6.0.2"}, "notes": ["The spins are turned slightly, with all the electrons free to relax, and the energy is mapped on E = −Σ J e·e over pairs of unit vectors, so a positive J favours parallel spins.", "The Curie–Weiss temperature is much rougher than an ordering temperature, and can have the wrong sign where couplings compete.", "A coupling's neighbours are the number of such pairs that an atom of its first site has, on average.", "The remaining notes are on the crystal's structure and ground state.", "r²SCAN can give a metal moments that are too large, or that the real one lacks, and can choose the wrong order."], "caution": "Some of these results are doubtful; see the notes after them.", "structure": {"cell": {"a": 4.943, "c": 3.912}, "sites": [["Y", "2e", 0, 0.5, 0.5], ["Mn", "1a", 0, 0, 0], ["Zn", "1c", 0.5, 0.5, 0], ["C", "1b", 0, 0, 0.5]], "relaxed_in": "r²SCAN", "starting_structure": "a calculated one from the Alexandria database"}, "values": {"neel_temperature_K": 757, "mean_field_temperature_K": 1070, "curie_weiss_temperature_K": 192, "model_keeps_the_order": true, "magnon_bandwidth_meV": 305, "fastest_magnon_speed_km_per_s": 77, "slowest_magnon_speed_km_per_s": 47, "mean_spins_with_what_they_induce_μB": {"Mn": 2.51}, "chief_couplings": [{"pair": "Mn–Mn", "distance_Å": 3.91, "neighbours": 2, "spins": "opposed", "J_meV": -74.0}, {"pair": "Mn–Mn", "distance_Å": 4.94, "neighbours": 4, "spins": "parallel", "J_meV": 23.3}, {"pair": "Mn–Mn", "distance_Å": 6.3, "neighbours": 8, "spins": "opposed", "J_meV": 6.4}, {"pair": "Mn–Mn", "distance_Å": 6.99, "neighbours": 4, "spins": "parallel", "J_meV": 20.2}, {"pair": "Mn–Mn", "distance_Å": 7.82, "neighbours": 2, "spins": "parallel", "J_meV": 6.8}, {"pair": "Mn–Mn", "distance_Å": 8.01, "neighbours": 8, "spins": "opposed", "J_meV": 1.7}, {"pair": "Mn–Mn", "distance_Å": 13.98, "neighbours": 4, "spins": "parallel", "J_meV": -5.3}]}, "ground_state": {"method": "r²SCAN", "program": "dft", "energy_above_hull_meV_per_atom": 0, "magnetic_order": "antiferromagnetic"}, "notes_on_the_results": {"notes": ["With all its spins parallel, the crystal lies 246 meV per spin above this order in r²SCAN, which is far more than in the model. So its spins don't follow the model, and none of these values can be relied on.", "In this calculation it is a metal. The moment on Zn (0.11 μB) counts as induced, and not as a spin. Induced moments are by Hirshfeld's partitioning.", "All of one atom's couplings add up to: Mn +278 meV. In such a sum each counts as positive where it favours this order. The model fades them out between 12 and 24 Å, and each sum is of the faded ones, though the chief couplings are given whole. In the model, parallel spins lie 114 meV per spin above this order, with the structure held.", "In the model this order is stable against every small turn, so no spiral, canting or other order lies lower.", "Couplings that oppose this order cancel 31% of those that favour it. The Monte Carlo's figure is sensitive to errors in that share.", "The magnons are from linear spin-wave theory without anisotropy. The higher magnons would be broadened by the electrons' spin flips.", "The response is on a k-mesh of 500 points, with a smearing of 0.1 eV.", "A metal's distant couplings converge slowly. In our test on 142 metals of up to 16 atoms, by the force theorem, a k-mesh 1.5 times as fine, with the couplings faded out by 36 Å, changed the mean-field temperature by a median 1%. It changed those stiffnesses and magnon speeds that we would give as values by a median 3%, and one in ten by over 14%, and it reversed the order's stability against small turns in 9 of the metals."]}, "run_times": {"this_property": ["r²SCAN single point (10 atoms, 72 k-points, spin-polarised, light settings): 9 s on 4 vCPUs (AMD EPYC).", "r²SCAN single point with exchange couplings (10 atoms, 500 k-points, spin-polarised): 6.0 min on 8 vCPUs (Intel Xeon).", "UppASD, classical Heisenberg Monte Carlo temperature scan with the model's ground state and spin waves (2 spins and 600 couplings per cell, supercells of some thousands of spins): 4.3 min on 2 vCPUs (Intel Xeon).", "Together these used 57 vCPU-minutes."]}}